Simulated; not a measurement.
{"formula": "As2Se3", "space_group": "P-3m1", "property": "infrared spectrum", "method": {"name": "r²SCAN+rVV10, from the harmonic vibrations at Γ and the Born charges, with the response to a field in r²SCAN", "program": "dft", "known_error": "In our tests of r²SCAN on 200 measured infrared and Raman lines of 41 crystals, half of the frequencies were within 1.6% and nine in ten within 7%, soft ones worst, but no intensity was compared with a measurement."}, "notes": ["By symmetry, the optical modes are 2A1g + 2Eg, seen in Raman spectra alone; and 2A2u + 2Eu, seen in infrared spectra alone.", "Only a few kinds of bond are examined in naming a mode's motion, so it may also stretch others.", "The lines are at their harmonic, transverse frequencies. Stability away from Γ wasn't calculated. Intensities are areas, averaged over directions and for a mole of the formula as it's written. A relative one has the largest as 100, and is null where symmetry forbids the line. Brackets give the direction of the field that is absorbed. Only the main shares of the kinetic energy are given."], "caution": "The crystal's structure or ground state is in some doubt; see the notes after the results.", "values": {"infrared_active_lines": 4, "strongest_line_cm-1": 45, "its_intensity_km_per_mol": 5594, "total_intensity_km_per_mol": 5771, "highest_polar_longitudinal_frequency_cm-1": 240, "lines": [{"frequency_cm-1": 45, "symmetry": "Eu (⊥ c)", "relative_intensity": 100, "raman_active": false, "kinetic_energy": "As 61%, Se 39%", "motion": "stretches As–Se"}, {"frequency_cm-1": 65, "symmetry": "Eg", "relative_intensity": null, "raman_active": true, "kinetic_energy": "As 64%, Se 36%"}, {"frequency_cm-1": 103, "symmetry": "A1g", "relative_intensity": null, "raman_active": true, "kinetic_energy": "Se 63%, As 37%"}, {"frequency_cm-1": 148, "symmetry": "Eu (⊥ c)", "relative_intensity": 0, "raman_active": false, "kinetic_energy": "Se 100%"}, {"frequency_cm-1": 148, "symmetry": "Eg", "relative_intensity": null, "raman_active": true, "kinetic_energy": "Se 64%, As 36%"}, {"frequency_cm-1": 164, "symmetry": "A2u (∥ c)", "relative_intensity": 1, "raman_active": false, "kinetic_energy": "Se 98%"}, {"frequency_cm-1": 231, "symmetry": "A2u (∥ c)", "relative_intensity": 2, "raman_active": false, "kinetic_energy": "As 59%, Se 41%", "motion": "stretches As–Se"}, {"frequency_cm-1": 257, "symmetry": "A1g", "relative_intensity": null, "raman_active": true, "kinetic_energy": "As 63%, Se 37%", "motion": "stretches As–Se"}]}, "structure": {"cell": {"a": 3.764, "c": 9.514}, "sites": [["As", "2d", "1/3", "2/3", 0.1845], ["Se", "1a", 0, 0, 0], ["Se", "2d", "1/3", "2/3", 0.6623]], "relaxed_in": "r²SCAN+rVV10", "starting_structure": "a calculated one from the Alexandria database"}, "ground_state": {"method": "r²SCAN+rVV10", "program": "dft", "energy_above_hull_meV_per_atom": 39, "magnetic_order": "none"}, "notes_on_the_results": {"notes": ["The Born charges, as means over directions and each element's atoms, are 6.02 for As and −4.01 for Se. A line's dipole needn't follow from the mean Born charges, since their principal values run from 1.83 to 8.12 for As and from −5.57 to −0.57 for Se.", "The remaining notes are on the crystal's structure and ground state.", "The crystal lies 39 meV per atom above another structure of this formula, a measured one (COD 9011471) in space group P2_1/c.", "At its size, the gap in r²SCAN+rVV10 is typically 20 to 40% too narrow, by our tests, and can be under half the real one."]}, "run_times": {"this_property": ["r²SCAN+rVV10 finite-difference Γ-point phonons with their ground state, 2 runs (5 atoms): 25 s (400 k-points) and 67 s (1,701 k-points) on 16 vCPUs (AMD EPYC).", "r²SCAN DFPT permittivity and Born charges with their ground state (5 atoms, 400 k-points, 1,536-point k-mesh for the density and further k-points of its own for the field's response): 82 s on 16 vCPUs (Intel Xeon).", "Together these used 46 vCPU-minutes."]}}